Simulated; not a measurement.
{"material": "AlN with Mg on 8.33% of the cation sites and Si on 8.33% of the cation sites, as a (0001) film at 0% biaxial strain", "series": ["AlN with 4 Mg on cation sites and 4 X on cation sites, in a cell of 48 formula units, as a film at 0% strain: the element X changes", "AlN with 4 X on cation sites and 4 Si on cation sites, in a cell of 48 formula units, as a film at 0% strain: the element X changes", "AlN with n Mg on cation sites and n Si on cation sites, in a cell of 48 formula units, as a film at 0% strain: the number n changes", "AlN with 4 Mg on cation sites and 4 Si on cation sites, in a cell of 48 formula units, as a film: the strain changes"], "method": "Plane-wave PAW DFT in our DFT code, with static nuclei, in a neutral periodic cell of 48 formula units, Al40Mg4Si4N48. Structures were searched with the learned potential PET-MAD, which also proposed the steps, and relaxed on r²SCAN+rVV10's forces at the k-point (¼, ¼, ¼). Values in r²SCAN, PBEsol and LDA are each relaxed again in that functional, on its own lattice, and HSE06's are single points on the r²SCAN+rVV10 structures. Energies, gaps and charges are taken on four k-points that include Γ, after a search for lower electronic states, which also tries spin in the main method, and in the others if the gap is narrow. A gap is between the last filled and the first empty level there, a defect's included. The smooth cutoff is centred at 570 eV, or 510 eV in HSE06. The film is a bulk cell with no surfaces, whose plane is held at this strain from the same composition's stress-free wurtzite phase (positive is tensile). Its height is free. The cations are in one fixed quasi-random arrangement. Coordinations are Hoppe's effective ones, with their weighted bond lengths. The layered structure is the wurtzite's own cell, relaxed with each column's mean buckling held at zero, so it needn't be a minimum. Two cells' levels are lined up by the mean electrostatic potential at their N atoms. There is no vibrational, surface or interface energy.", "known_errors": ["The checks against measurements give mean differences, for r²SCAN+rVV10 unless another method is named. Our marks were set beforehand. A value's is in brackets, and changes between compositions or stresses have to be within 50% of their size, with 80% going the right way.", "The lattice constant a, against AlScN and GaScN films: 0.8% off on 13 values (mark 1%); the changes are 31% off; 9 of 9 go the right way. This met our marks.", "The ratio c/a, against AlScN, AlBN, GaScN and ZnMgO films: 0.9% off on 20 values (mark 1.5%); the changes are 33% off; 12 of 12 go the right way. This met our marks.", "The HSE06 gap, against AlScN, AlBN, AlYN and ZnMgO films: 12% off on 13 values (mark 10%); the changes are 39% off; 7 of 8 go the right way. This missed our marks.", "The dopant's share past which rock salt is lower than wurtzite, against where it first appears in films: 33% off on 4 values (mark 25%). This missed our marks. It's 49% against 35 to 40% in AlScN, 37% against 58% in ZnMgO, and 19% against 30% in AlCrN.", "Other dopants weren't checked, nor the effects of vacancies or strain.", "VASP's r²SCAN+rVV10 differs by 1% on 7 energies (of 339 meV per formula unit on average).", "In undoped crystals, on 33 energies (of 350 meV per formula unit on average), the differences from the RPA are 3% for r²SCAN+rVV10, 5% for r²SCAN, 9% for PBEsol, 6% for LDA and 4% for HSE06.", "A doped cell's stress-free phases are searched twice, the second time harder. So a lower form may remain.", "Another quasi-random arrangement of the dopants changed 36 energies between phases by 5% on average, and 27 meV per formula unit at most."], "energy_over_the_wurtzite_phase_meV_per_formula_unit": {"layered hexagonal (held flat)": {"r²SCAN+rVV10": 420.6, "r²SCAN": 426.5, "PBEsol": 382.4, "LDA": 387.7, "HSE06": 417.7, "methods_agree_on_the_sign": "yes"}}, "lowest_of_these": {"r²SCAN+rVV10": "wurtzite", "r²SCAN": "wurtzite", "PBEsol": "wurtzite", "LDA": "wurtzite", "HSE06": "wurtzite"}, "changes": {"from": "AlN with Mg on 8.33% of the cation sites and Si on 8.33% of the cation sites, stress-free", "the layered hexagonal (held flat) phase's energy over the wurtzite phase's, in meV per formula unit": {"r²SCAN+rVV10": 208.9, "r²SCAN": 204.5, "PBEsol": 205.6, "LDA": 215.7, "HSE06": 208.0, "methods_agree_on_the_sign": "yes"}, "the wurtzite phase's gap, in eV": {"r²SCAN+rVV10": 0.0, "r²SCAN": 0.0, "PBEsol": 0.0, "LDA": 0.0, "HSE06": 0.0, "methods_agree_on_the_sign": "too close to tell"}, "the wurtzite phase's last filled and first empty levels, in eV": {"HSE06": [0.0, 0.0]}}, "phases": {"wurtzite": {"search": "PET-MAD relaxed 17 starts, of which 17 kept this phase, and r²SCAN+rVV10 refined 1.", "r²SCAN+rVV10": {"a_A": 3.109, "c_A": 4.983, "c_over_a": 1.603, "mean_u": 0.3817, "least_and_most_buckling_of_a_column_A": [0.49, 0.67], "volume_per_cation_site_A3": 20.86, "by_element": {"Al": {"coordination": 3.9, "bond_A": 1.885, "bader_charge_e": 2.5}, "Mg": {"coordination": 4.0, "bond_A": 2.024, "bader_charge_e": 1.69}, "Si": {"coordination": 3.9, "bond_A": 1.78, "bader_charge_e": 3.14}, "N": {"coordination": 3.8, "bond_A": 1.88, "bader_charge_e": -2.49}}, "mean_stress_in_the_plane_GPa": 0.0}, "r²SCAN": {"a_A": 3.113, "c_A": 4.99}, "PBEsol": {"a_A": 3.119, "c_A": 4.993}, "LDA": {"a_A": 3.094, "c_A": 4.953}, "gap_eV": {"r²SCAN+rVV10": 4.18, "r²SCAN": 4.19, "PBEsol": 3.47, "LDA": 3.72, "HSE06": 4.96}}, "layered hexagonal (held flat)": {"r²SCAN+rVV10": {"a_A": 3.109, "c_A": 4.407, "c_over_a": 1.417, "mean_u": 0.5, "least_and_most_buckling_of_a_column_A": [0.0, 0.0], "volume_per_cation_site_A3": 18.45, "by_element": {"Al": {"coordination": 3.6, "bond_A": 1.825, "bader_charge_e": 2.53}, "Mg": {"coordination": 3.9, "bond_A": 1.939, "bader_charge_e": 1.69}, "Si": {"coordination": 3.5, "bond_A": 1.735, "bader_charge_e": 3.19}, "N": {"coordination": 3.5, "bond_A": 1.821, "bader_charge_e": -2.51}}, "mean_stress_in_the_plane_GPa": -33.1}, "r²SCAN": {"a_A": 3.113, "c_A": 4.422}, "PBEsol": {"a_A": 3.119, "c_A": 4.406}, "LDA": {"a_A": 3.094, "c_A": 4.355}, "gap_eV": {"r²SCAN+rVV10": 3.86, "r²SCAN": 3.86, "PBEsol": 3.18, "LDA": 3.36, "HSE06": 4.57}, "last_filled_and_first_empty_levels'_shifts_from_the_wurtzite_phase_eV": {"HSE06": [1.18, 0.79]}}}, "r²SCAN+rVV10_structure_of_the_wurtzite_phase": {"cell_A": [[9.328, 0.0, 0.0], [0.0, 10.771, 0.0], [0.0, 0.0, 9.965]], "fractional_positions": {"Al": "0.9992 0.9987 0.9989; 0.1675 0.2492 0.9976; 0.0012 0.1671 0.2496; 0.1651 0.4143 0.2505; 0.0013 0.9994 0.5010; 0.1689 0.2491 0.5020; 0.9991 0.1672 0.7503; 0.1671 0.4157 0.7468; 0.0005 0.4990 0.9964; 0.1697 0.7493 0.9981; 0.9985 0.6650 0.2522; 0.1674 0.9178 0.2511; 0.0008 0.5017 0.5030; 0.1603 0.7521 0.5023; 0.0000 0.6679 0.7508; 0.1652 0.9172 0.7522; 0.3343 0.9978 0.9964; 0.5009 0.2522 0.9996; 0.3335 0.1668 0.2496; 0.4982 0.4163 0.2482; 0.4963 0.2485 0.5025; 0.3349 0.1633 0.7513; 0.3327 0.5016 0.0006; 0.4983 0.7464 0.9955; 0.5028 0.9200 0.2519; 0.5041 0.7518 0.5002; 0.4998 0.9153 0.7520; 0.8319 0.2531 0.9963; 0.6641 0.1672 0.2520; 0.6654 0.9994 0.5017; 0.8331 0.2475 0.5007; 0.6652 0.1676 0.7500; 0.8334 0.4178 0.7490; 0.6676 0.5007 0.9962; 0.8330 0.7502 0.9962; 0.8305 0.9202 0.2539; 0.6662 0.5008 0.5007; 0.8353 0.7524 0.5022; 0.6692 0.6679 0.7480; 0.8353 0.9169 0.7505", "Mg": "0.3329 0.0000 0.5013; 0.5000 0.4165 0.7493; 0.3333 0.6684 0.7474; 0.6674 0.0011 0.9956", "Si": "0.3331 0.6623 0.2519; 0.3308 0.4974 0.5001; 0.8355 0.4168 0.2524; 0.6693 0.6652 0.2539", "N": "0.9982 0.9997 0.1906; 0.1658 0.2518 0.1887; 0.0005 0.1688 0.4390; 0.1719 0.4223 0.4397; 0.9998 0.0031 0.6906; 0.1658 0.2492 0.6918; 0.9987 0.1679 0.9427; 0.1678 0.4173 0.9406; 0.9908 0.4950 0.1939; 0.1768 0.7417 0.1963; 0.9973 0.6639 0.4388; 0.1558 0.9101 0.4347; 0.0001 0.4996 0.6907; 0.1547 0.7555 0.6871; 0.0012 0.6648 0.9459; 0.1649 0.9152 0.9458; 0.3343 0.9983 0.1907; 0.5005 0.2526 0.1922; 0.3318 0.1786 0.4343; 0.4916 0.4245 0.4404; 0.3318 0.9977 0.7049; 0.4988 0.2398 0.6868; 0.3340 0.1677 0.9440; 0.4991 0.4208 0.9582; 0.3301 0.5074 0.1967; 0.5017 0.7339 0.1987; 0.3330 0.6569 0.4328; 0.5095 0.9096 0.4358; 0.3221 0.4957 0.6691; 0.5126 0.7528 0.6835; 0.3324 0.6642 0.9520; 0.4915 0.9073 0.9415; 0.6679 0.0024 0.2004; 0.8321 0.2631 0.1936; 0.6662 0.1698 0.4411; 0.8341 0.4167 0.4295; 0.6687 0.0003 0.6931; 0.8343 0.2526 0.6888; 0.6672 0.1803 0.9376; 0.8344 0.4197 0.9404; 0.6779 0.5046 0.1990; 0.8226 0.7449 0.1943; 0.6695 0.6646 0.4289; 0.8340 0.9169 0.4429; 0.6788 0.5059 0.6837; 0.8348 0.7499 0.6899; 0.6675 0.6655 0.9413; 0.8448 0.9098 0.9375"}}, "run_times": ["one phase's search with PET-MAD, and its r²SCAN+rVV10 relaxations in our DFT code, 2 runs (96 atoms): 131 to 219 s each on 8 vCPUs (AMD EPYC).", "one phase's r²SCAN+rVV10 relaxations in our DFT code as a clamped film, with starts and steps from PET-MAD (96 atoms): 113 s on 8 vCPUs (AMD EPYC).", "one route's r²SCAN+rVV10 relaxations and elastic bands in our DFT code, with starts and steps from PET-MAD (96 atoms): 687 s on 8 vCPUs (AMD EPYC 9755).", "r²SCAN+rVV10 single points in our DFT code, with a search for lower electronic states and Bader charges (96 atoms): 239 s on 8 vCPUs (AMD EPYC 9755).", "the phases, bands and saddle relaxed again in r²SCAN, in our DFT code, with steps from PET-MAD (96 atoms): 482 s on 8 vCPUs (AMD EPYC 9755).", "r²SCAN single points in our DFT code, with a search for lower electronic states (96 atoms): 76 s on 8 vCPUs (AMD EPYC 9755).", "the phases, bands and saddle relaxed again in PBEsol, in our DFT code, with steps from PET-MAD (96 atoms): 404 s on 8 vCPUs (AMD EPYC 9755).", "PBEsol single points in our DFT code, with a search for lower electronic states (96 atoms): 51 s on 8 vCPUs (AMD EPYC 9755).", "the phases, bands and saddle relaxed again in LDA, in our DFT code, with steps from PET-MAD (96 atoms): 387 s on 8 vCPUs (AMD EPYC 9755).", "LDA single points in our DFT code, with a search for lower electronic states (96 atoms): 53 s on 8 vCPUs (AMD EPYC 9755).", "HSE06 single points in our DFT code, with a search for lower electronic states (96 atoms): 23 s on one H100."]}